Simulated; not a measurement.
{"reaction": "Hf(nBu)(NMe2)3 → HfH(NMe2)3 + C4H8", "what": "β-Hydride elimination from nBu in butyltris(dimethylamido)hafnium, in the gas", "ligands": {"nBu": "butyl", "NMe2": "dimethylamido"}, "about": "Each species is calculated as one uncharged molecule in vacuum, in its lowest form found, whatever its form in a real solid, liquid or vapour. Molecules are chosen to fill series, and some have never been made.", "series": ["β-Hydride elimination from nBu in M(nBu)(NMe2)3, in the gas", "β-Hydride elimination from X in Hf(NMe2)3X, in the gas"], "method": {"program": "The DFT code, in Gaussian basis sets, with all electrons and scalar relativity (X2C).", "structures": "Shapes, conformers and spins were searched with the learned potential OrbMol-v2. The lowest few of each spin were then relaxed in PBE0-D3(BJ), which also gave the harmonic vibrations. That used x2c-TZVPPall on C and H, and the energies' basis on other atoms.", "energies": "Single points on those structures, each with a search for lower electronic states, in x2c-TZVPPall (quadruple zeta from K on) with added diffuse functions, and with no counterpoise correction. Open shells are unrestricted, and so is a singlet where that lowers it. Each species has the spin that is lowest in ωB97M-V, which is the main method. ωB97M(2) is a double hybrid.", "CCSD(T)": "On restricted Hartree–Fock orbitals, in x2c-TZVPPall, plus MP2's change on going to x2c-QZVPPall with added diffuse functions. Hf to Hg instead have cc-pwCVTZ-PP and cc-pwCVQZ-PP, with core potentials. The valence is correlated, with any shells just under it, and the rest is frozen. It isn't extrapolated to a complete basis.", "thermal_terms": "An ideal gas at 1 bar, of rigid rotors with PBE0-D3(BJ)'s unscaled harmonic vibrations. The entropy of modes under about 100 cm⁻¹ is damped by Grimme's formula. Only one conformer counts, so entropies and free energies of floppy molecules are rough. All the methods share these terms, and the spin–orbit shift.", "charges_and_bond_orders": "Intrinsic charges and spin populations come from the DFT code's own form of intrinsic atomic orbitals, and bond orders are Wiberg–Mayer indices in similar orbitals.", "spin_orbit_coupling": "Its shift is that of self-consistent two-component PBE0, in a triple-zeta basis with spin–orbit core potentials on heavy atoms. A light degenerate radical has its first-order lowering instead, and a free F, Cl or Br atom has its hydride's shift plus that lowering (an atom's from the DFT code's built-in PBE atom)."}, "check_against_measurements": "This kind of step is unchecked, as the check had no such case. On 16 measured enthalpies of reductive elimination (of H2, CH4, SiH4 or a halogen, mostly from groups 13 and 14), ωB97M-V is off by a mean of 11 kJ/mol (3.7%), and passes the marks that were set beforehand.", "check_of_the_search": "Of 139 random reactions that were searched again, with 2.5 times the effort and other random starts, 0 of 263 species and 2 of 32 saddles came out over 4 kJ/mol lower. The largest fall in a barrier was 41 kJ/mol (13%). The reaction enthalpies moved by a mean of 0.1 kJ/mol (0.04%). That leaves out 1 whose repeat hadn't ended.", "products_less_reactants": {"enthalpy_at_298_K_kJ_per_mol": {"ωB97M-V": 110.1, "PBE0-D3(BJ)": 121.2, "r²SCAN-D4": 112.6, "ωB97M(2)": 113.0, "CCSD(T)": 109.3}, "agreement": "The 5 values agree on its sign. They span 12 kJ/mol, or 11% of ωB97M-V's.", "its_parts_kJ_per_mol": {"ωB97M-V electronic energy": 125.4, "spin–orbit shift": 0.1, "PBE0-D3(BJ) zero-point energy": -15.0, "heating to 298 K": -0.4}, "PBE0-D3(BJ)_entropy_at_298_K_J_per_mol_K": 170, "ωB97M-V_Gibbs_energy_at_1_bar_kJ_per_mol": {"298 K": 59, "500 K": 22, "700 K": -16}, "D3(BJ)_dispersion's_part_of_PBE0's_value_kJ_per_mol": 21.1}, "barrier": {"path": "One step, in the reactant's spin, in which a hydrogen moves from the ligand's β carbon to the centre, through a four-membered ring. No other mechanism was searched, and one may be faster.", "search": "It's the lowest found in 48 tries with the learned potential OrbMol-v2, refined in PBE0-D3(BJ). It was followed downhill to both sides in PBE0-D3(BJ) too.", "check_against_measurements": "This reaction counts as unchecked, as the check had too few cases like it. A check on 9 measured activation energies (of β-hydride elimination from alkyls of B, Al and Ga, and of the decay of SiH4, Si2H6 and GeH4) missed its marks, as only 5 gave a saddle in PBE0. With ωB97M-V added for such saddles, 9 of the same cases give one, and ωB97M-V is off by a mean of 10 kJ/mol (6.3%), and most on Si2H6, whose saddle lies under its products. Its changes between like molecules are 83% off, and too few are clear for a verdict.", "from_the_separate_reactants_to_the_saddle_without_tunnelling": {"enthalpy_at_298_K_kJ_per_mol": {"ωB97M-V": 129.6, "PBE0-D3(BJ)": 133.4, "r²SCAN-D4": 124.5, "ωB97M(2)": 131.1, "CCSD(T)": 132.9}, "agreement": "The 5 values agree on its sign. They span 9 kJ/mol, or 7% of ωB97M-V's.", "its_parts_kJ_per_mol": {"ωB97M-V electronic energy": 143.2, "spin–orbit shift": 0.2, "PBE0-D3(BJ) zero-point energy": -12.0, "heating to 298 K": -1.7}, "PBE0-D3(BJ)_entropy_at_298_K_J_per_mol_K": -14, "ωB97M-V_Gibbs_energy_at_1_bar_kJ_per_mol": {"298 K": 134, "500 K": 136, "700 K": 138}, "D3(BJ)_dispersion's_part_of_PBE0's_value_kJ_per_mol": -5.1}, "saddle_in_PBE0-D3(BJ)": {"imaginary_wavenumber_cm⁻¹": 155, "breaking": [{"bond": "C–H", "length_Å": 1.948, "order": 0.18}, {"bond": "Hf–C", "length_Å": 2.543, "order": 0.29}], "forming": [{"bond": "Hf–H", "length_Å": 1.902, "order": 0.57}], "moving_hydrogen's_intrinsic_charge_e": -0.29, "centre's_intrinsic_charge_e": 1.26, "atoms_Å": "Hf 0.000 0.000 0.000; C -3.645 -0.799 -0.629; C -2.933 -2.125 -0.454; C -1.733 -2.104 0.446; C -1.581 -1.284 1.524; H -4.019 -0.405 0.318; H -2.975 -0.050 -1.058; H -4.499 -0.910 -1.298; H -2.634 -2.521 -1.425; H -3.622 -2.859 -0.016; H -0.594 -1.497 -1.012; H -1.119 -2.996 0.397; H -0.869 -1.521 2.304; H -2.289 -0.488 1.723; C 1.055 -0.296 -3.036; N 1.034 0.308 -1.734; C 2.015 1.366 -1.641; H 0.830 0.437 -3.827; H 0.321 -1.098 -3.096; H 2.045 -0.719 -3.275; H 1.999 1.843 -0.655; H 1.828 2.157 -2.384; H 3.039 0.997 -1.806; C 2.022 -1.377 1.500; N 1.431 -0.068 1.445; C 2.023 0.873 2.349; H 1.585 -2.035 0.729; H 1.863 -1.879 2.467; H 3.104 -1.358 1.306; H 1.923 0.560 3.400; H 1.544 1.850 2.251; H 3.098 1.009 2.156; C -1.484 2.564 -1.042; N -1.074 1.730 0.056; C -1.542 2.233 1.322; H -1.076 2.183 -1.979; H -1.135 3.600 -0.915; H -2.580 2.606 -1.140; H -2.642 2.247 1.386; H -1.174 1.623 2.154; H -1.196 3.262 1.504"}}, "rates": {"method": "Transition-state theory for this one path, with no tunnelling or recrossing. It's capped where the step or its reverse would outrun the collisions of hard spheres 5 Å across. It's the forward rate alone, in the high-pressure limit, so a small molecule at a reactor's pressure can be far slower, and a surface far faster. The rates aren't checked against measurements, and an error of 10 kJ/mol changes one 8-fold at 300 °C. The methods share their entropies, whose error can be tenfold too, and isn't in the spread.", "200 °C": {"log10_of_the_rate_per_s": {"ωB97M-V": -2.0, "PBE0-D3(BJ)": -2.4, "r²SCAN-D4": -1.4, "ωB97M(2)": -2.2, "CCSD(T)": -2.4}, "spread_across_methods_in_powers_of_ten": 1.0, "in_ωB97M-V": {"set_by": "the saddle", "ΔH_kJ_per_mol": 129, "log10_of_the_prefactor_of_exp(−ΔH/RT)_per_s": 12.3}}, "300 °C": {"log10_of_the_rate_per_s": {"ωB97M-V": 0.6, "PBE0-D3(BJ)": 0.2, "r²SCAN-D4": 1.1, "ωB97M(2)": 0.5, "CCSD(T)": 0.3}, "spread_across_methods_in_powers_of_ten": 0.8, "in_ωB97M-V": {"set_by": "the saddle", "ΔH_kJ_per_mol": 129, "log10_of_the_prefactor_of_exp(−ΔH/RT)_per_s": 12.4}}, "400 °C": {"log10_of_the_rate_per_s": {"ωB97M-V": 2.4, "PBE0-D3(BJ)": 2.1, "r²SCAN-D4": 2.8, "ωB97M(2)": 2.3, "CCSD(T)": 2.2}, "spread_across_methods_in_powers_of_ten": 0.7, "in_ωB97M-V": {"set_by": "the saddle", "ΔH_kJ_per_mol": 129, "log10_of_the_prefactor_of_exp(−ΔH/RT)_per_s": 12.4}}}, "species": [{"species": "Hf(nBu)(NMe2)3", "name": "butyltris(dimethylamido)hafnium", "formula": "C10H27HfN3", "spin": "singlet", "starts_relaxed": {"by the learned potential": 48, "by DFT, until clearly higher": 2}, "in_PBE0-D3(BJ)": {"bonds_to_the_centre": [{"ligand": "nBu", "count": 1, "distances_Å": {"Hf–C": 2.247}, "bond_order": 0.77, "relaxed_force_constant_N_per_m": 171, "ligand's_intrinsic_charge_e": -0.44}, {"ligand": "NMe2", "count": 3, "distances_Å": {"Hf–N": 2.024}, "bond_order": 1.0, "relaxed_force_constant_N_per_m": 309, "ligand's_intrinsic_charge_e": -0.31}], "angles_degrees": {"C–Hf–N": [105, 107, 108], "N–Hf–N": [112]}, "centre's_charge_e": {"intrinsic": 1.35, "Bader": 2.38}, "dipole_moment_D": 1.32, "highest_filled_level_eV": -6.0, "orbital_gap_eV": 5.71, "zero_point_energy_kJ_per_mol": 956.5, "entropy_at_298_K_J_per_mol_K": 653, "strongest_harmonic_infrared_bands_[cm⁻¹,km/mol]": [[984, 333], [1295, 163], [2968, 576], [3006, 263], [3052, 173]], "atoms_Å": "Hf 0.000 0.000 0.000; C -4.035 -2.313 -2.026; C -3.149 -1.731 -0.940; C -1.906 -2.565 -0.669; C -0.998 -1.972 0.407; H -3.496 -2.386 -2.974; H -4.369 -3.321 -1.763; H -4.925 -1.703 -2.196; H -3.719 -1.633 -0.009; H -2.856 -0.709 -1.209; H -1.351 -2.682 -1.608; H -2.232 -3.579 -0.399; H -0.190 -2.683 0.636; H -1.564 -1.881 1.347; C 2.347 -0.165 -2.121; N 0.950 -0.171 -1.779; C 0.100 -0.370 -2.929; H 2.659 -1.113 -2.584; H 2.962 -0.009 -1.232; H 2.588 0.637 -2.834; H -0.958 -0.376 -2.641; H 0.300 -1.329 -3.428; H 0.227 0.426 -3.676; C 2.317 -0.736 1.667; N 1.286 0.265 1.539; C 1.341 1.253 2.582; H 2.244 -1.482 0.864; H 2.245 -1.284 2.617; H 3.324 -0.300 1.610; H 1.230 0.802 3.579; H 0.545 1.990 2.457; H 2.298 1.796 2.578; C -1.909 2.285 -1.085; N -1.442 1.418 -0.037; C -2.238 1.518 1.162; H -1.284 2.187 -1.974; H -1.886 3.341 -0.779; H -2.946 2.055 -1.373; H -3.291 1.260 0.980; H -1.872 0.831 1.936; H -2.212 2.530 1.591"}}, {"species": "HfH(NMe2)3", "name": "tris(dimethylamido)hydridohafnium", "formula": "C6H19HfN3", "spin": "singlet", "starts_relaxed": {"by the learned potential": 32, "by DFT, until clearly higher": 1}, "in_PBE0-D3(BJ)": {"bonds_to_the_centre": [{"ligand": "H", "count": 1, "distances_Å": {"Hf–H": 1.872}, "bond_order": 0.78, "relaxed_force_constant_N_per_m": 151, "ligand's_intrinsic_charge_e": -0.39}, {"ligand": "NMe2", "count": 3, "distances_Å": {"Hf–N": 2.015}, "bond_order": 1.02, "relaxed_force_constant_N_per_m": 317, "ligand's_intrinsic_charge_e": -0.29}], "angles_degrees": {"H–Hf–N": [107, 108], "N–Hf–N": [111, 112]}, "centre's_charge_e": {"intrinsic": 1.27, "Bader": 2.35}, "dipole_moment_D": 2.06, "highest_filled_level_eV": -6.21, "orbital_gap_eV": 5.93, "zero_point_energy_kJ_per_mol": 656.1, "entropy_at_298_K_J_per_mol_K": 531, "strongest_harmonic_infrared_bands_[cm⁻¹,km/mol]": [[561, 232], [981, 352], [1633, 328], [2972, 527], [3013, 228]], "atoms_Å": "Hf 0.000 0.000 0.000; H -0.229 1.854 0.106; C -0.241 -0.043 -2.903; N 0.678 -0.415 -1.851; C 1.890 -1.005 -2.351; H 0.199 0.689 -3.593; H -0.562 -0.912 -3.495; H -1.146 0.421 -2.488; H 2.434 -0.319 -3.015; H 2.555 -1.274 -1.528; H 1.687 -1.920 -2.926; C 2.643 0.070 1.224; N 1.340 -0.526 1.411; C 1.273 -1.369 2.574; H 3.426 -0.688 1.081; H 2.934 0.696 2.078; H 2.654 0.721 0.340; H 0.275 -1.800 2.680; H 1.499 -0.811 3.494; H 1.990 -2.200 2.515; C -2.663 -1.676 -0.461; N -1.797 -0.849 0.334; C -2.336 -0.572 1.646; H -3.644 -1.207 -0.619; H -2.843 -2.650 0.015; H -2.220 -1.865 -1.441; H -1.659 0.076 2.220; H -3.300 -0.049 1.592; H -2.484 -1.489 2.233"}}, {"species": "C4H8", "name": "1-butene", "formula": "C4H8", "smiles": "C=CCC", "spin": "singlet"}], "run_times": ["search over shapes, conformers and spins, with the learned potential OrbMol-v2, 3 runs (12 to 41 atoms): 36 to 665 s each on 4 vCPUs (AMD EPYC).", "PBE0-D3(BJ) relaxations and vibrations, in the DFT code, 2 runs (29 to 41 atoms): 204 to 637 s each on 16 vCPUs (AMD EPYC).", "single points in four functionals, with PBE0's charges and bond orders, in the DFT code, 3 runs (29 to 41 atoms): 120 to 451 s each on 16 vCPUs (AMD EPYC).", "PBE0-D3(BJ) relaxations and vibrations, in the DFT code (12 atoms): 38 s on 4 vCPUs (AMD EPYC).", "single points in four functionals, with PBE0's charges and bond orders, in the DFT code (12 atoms): 33 s on 4 vCPUs (AMD EPYC).", "PBE0 single points without and with spin–orbit coupling, in the DFT code, 2 runs (41 atoms): 17 to 40 s each on 16 vCPUs (AMD EPYC).", "CCSD(T) in a triple-zeta basis, and MP2 in a quadruple-zeta one, in the DFT code, 3 runs (29 to 41 atoms): 48 to 135 s each on one H200.", "PBE0 single points without and with spin–orbit coupling, in the DFT code (29 atoms): 20 s on 8 vCPUs (AMD EPYC).", "PBE0 single points without and with spin–orbit coupling, in the DFT code (12 atoms): 5 s on 4 vCPUs (AMD EPYC).", "CCSD(T) in a triple-zeta basis, and MP2 in a quadruple-zeta one, in the DFT code (12 atoms): 26 s on 8 vCPUs (AMD EPYC).", "search for the saddle point, with the learned potential OrbMol-v2 (41 atoms): 3,179 s on 4 vCPUs (AMD EPYC).", "PBE0-D3(BJ) saddle search and vibrations, in the DFT code (41 atoms): 2,232 s on 16 vCPUs (Intel Xeon)."]}